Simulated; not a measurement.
{"formula": "Y2In3PuTe6", "space_group": "C2/m", "property": "electric field gradients and quadrupole couplings", "method": {"name": "r²SCAN+rVV10", "program": "dft", "known_error": "In our tests on 74 crystals, none a known magnet or with a U, 83 quadrupole couplings lay typically 10% from the measured ones, but small ones can be far off, and in four salts with nearly degenerate d orbitals Fe's Mössbauer splittings were mostly 1.6 to 3 times too large."}, "notes": ["The gradients are for atoms at rest. Vzz is the tensor's principal value of largest size. A coupling is the size of eQVzz/h, for the isotope's tabulated quadrupole moment Q (Stone, IAEA, INDC(NDS)-0833, 2021). A site's number counts its element's sites in the structure's order.", "Spin–orbit coupling is left out, which can move the gradients at and beside In, Pu and Te. In our tests it moved some heavy elements' by next to nothing, and Bi's in Bi₂Se₃ by over half.", "The gradients are those of the magnetic state, whose order, uneven filling of the orbitals or slight distortion can give a site a gradient or an asymmetry that the structure's symmetry forbids. Where it makes a site's atoms differ, the largest is given. An NQR line leaves out the hyperfine field of that order, which would split it.", "The remaining notes are on the crystal's structure and ground state.", "A partly filled 5f shell has several states in r²SCAN, and a calculation can end in one that is up to 0.1 eV per atom above the lowest, with another gap and another ranking of the magnetic orders.", "r²SCAN+rVV10 can choose the wrong magnetic order, or give one to a crystal that really has none."], "caution": "Some of these results are doubtful; see the notes after them.", "values": {"sites": {"Y": {"Vzz_1e21_V_per_m2": -0.48, "asymmetry": 0.1}, "In1": {"Vzz_1e21_V_per_m2": -1.54, "asymmetry": 0.16, "Vzz_axis": "towards a neighbouring Te", "isotope": "115In", "quadrupole_coupling_size_MHz": 28.8, "highest_NQR_line_MHz": 4.79}, "In2": {"Vzz_1e21_V_per_m2": -0.9, "asymmetry": 0.53, "Vzz_axis": "at 42° to its shortest bond (to Te)", "isotope": "115In", "quadrupole_coupling_size_MHz": 16.7, "highest_NQR_line_MHz": 2.73}, "Pu": {"Vzz_1e21_V_per_m2": null}, "Te1": {"Vzz_1e21_V_per_m2": 6.75, "asymmetry": 0.53}, "Te2": {"Vzz_1e21_V_per_m2": 6.58, "asymmetry": 0.24}}}, "structure": {"cell": {"a": 7.661, "b": 13.212, "c": 8.368, "beta": 107.65}, "sites": [["Y", "4g", 0, 0.1669, 0], ["In", "2c", 0, 0, 0.5], ["In", "4h", 0, 0.3339, 0.5], ["Pu", "2b", 0, 0.5, 0], ["Te", "4i", 0.2347, 0, 0.2222], ["Te", "8j", 0.2443, 0.3307, 0.2238]], "relaxed_in": "r²SCAN+rVV10", "starting_structure": "a calculated one from the Alexandria database"}, "ground_state": {"method": "r²SCAN+rVV10", "program": "dft", "energy_above_hull_meV_per_atom": 32, "magnetic_order": "antiferromagnetic"}, "notes_on_the_results": {"notes": ["In 10²¹ V/m², Vzz comes out as +4.85 (asymmetry 0.84) at Pu. That isn't given as a value, since the f shell may be partly filled, and this calculation can't be relied on for which of its orbitals are filled.", "By Löwdin's projections, In1's p orbital along the axis of Vzz holds 0.39 electrons, and the two across it 0.36 each on average; In2's p orbital along the axis of Vzz holds 0.39 electrons, and the two across it 0.36 each on average. These counts move charge from anions to cations, so they compare only between sites with like neighbours, and to about 0.03 electron. In our tests an imbalance of under 0.2 electron followed the gradient poorly.", "Where the asymmetry is near 1, Vzz's sign and axis say little.", "The remaining notes are on the crystal's structure and ground state.", "The ground state's moments on plutonium are the spins alone, without the orbital moments that spin–orbit coupling brings. The real moments on plutonium, and their order, may be quite different, or they may vanish.", "The ground state's band edges weren't searched for again with spin–orbit coupling, so its gap with that may be too wide.", "In r²SCAN+rVV10, a gap as narrow as this crystal's is often half the real one, or less."]}, "run_times": {"this_property": ["r²SCAN+rVV10 single point with electric field gradients (24 atoms, 144 k-points, spin-polarised): 9.7 min on 16 vCPUs (Intel Xeon).", "r²SCAN+rVV10 single point (24 atoms, 144 k-points, spin-polarised): 7.6 min on 16 vCPUs (Intel Xeon).", "Together these used 4.6 vCPU-hours."]}}